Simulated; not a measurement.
{"formula": "NaAsS2", "space_group": "P2_1/c", "property": "orbital make-up of the electronic states", "method": {"name": "r²SCAN, with Löwdin's projections of the states", "program": "our DFT code", "known_error": "In our tests on 61 crystals, our DFT code and VASP agreed within 0.05 eV on a centre and 1 point on a share nine times in ten, but another choice of orbitals often changes a share by 10 to 60% of itself, and typically moves a centre by 0.1 eV, or by 0.3 for an early metal's d and 0.7 for a metal's p."}, "notes": ["Our DFT code projects the states on free atoms' orbitals, made orthogonal by Löwdin's method, and our own script averages over energy, so counts and shares are approximate.", "A shell's centre is the mean energy of the middle 80% of its filled states, over all its element's atoms, and its marks are the means around their 10% and 90% points. Its count includes its share of the bonds, so a formally empty shell has one too.", "Energies are from the valence-band top, and states are counted down to −17 eV. A shell may have gaps between its marks, so its centre is a mean and needn't be a level. Weight in a distant band can pull a mark far out, and the centre too.", "The shares of the highest filled and the lowest empty state are means over any states that are degenerate with them. Those within 0.3 eV can differ, since a flatter band nearby can outweigh that state.", "The rest of the states lies in shells that aren't named, such as most elements' outer s, or in no orbital, as between the atoms. Most metals' empty p shells aren't projected on, so their neighbours' counts and shares take in part of that weight.", "The remaining notes are on the crystal's structure and ground state.", "The gap in r²SCAN is typically 20 to 30% too narrow, by our tests."], "values": {"filled_shells": {"As 4s": {"electrons_per_atom": 1.8, "centre_eV": -10.15, "lower_mark_eV": -14.7, "upper_mark_eV": -2.3}, "As 4p": {"electrons_per_atom": 2.8, "centre_eV": null, "lower_mark_eV": null, "upper_mark_eV": -1.1}, "S 3p": {"electrons_per_atom": 4.7, "centre_eV": -2.05, "lower_mark_eV": -5.4, "upper_mark_eV": -0.4}}, "shares_within_0.3_eV_of_the_valence_band_top_percent": {"S 3p": 82, "As 4p": 8, "As 4s": 7, "the rest": 2}, "shares_within_0.3_eV_of_the_conduction_band_bottom_percent": {"As 4p": 54, "S 3p": 31, "As 4s": 3, "the rest": 12}, "shares_of_the_highest_filled_state_percent": {"S 3p": 72, "As 4p": 13, "As 4s": 13, "the rest": 2}, "shares_of_the_lowest_empty_state_percent": {"As 4p": 54, "S 3p": 32, "As 4s": 2, "the rest": 12}}, "structure": {"cell": {"a": 5.855, "b": 11.526, "c": 5.608, "beta": 90.65}, "sites": [["Na", "4e", -0.0013, 0.1248, 0.2631], ["As", "4e", 0.4423, 0.1444, 0.7499], ["S", "4e", 0.0725, 0.1258, 0.7644], ["S", "4e", 0.4942, 0.6606, 0.1605]], "relaxed_in": "r²SCAN", "starting_structure": "a measured one from the Crystallography Open Database"}, "ground_state": {"method": "r²SCAN", "program": "our DFT code", "energy_above_hull_meV_per_atom": 0, "magnetic_order": "none"}, "notes_on_the_results": {"notes": ["Part of As 4p lies far down, among the s bands, which pull its lower mark down to −11.9 eV, and can pull its centre too, which comes out at −4.22 eV, so neither is given as a value."]}, "run_times": {"this_property": ["Our DFT code, r²SCAN single point with density of states (16 atoms, 75 k-points, 500-point k-mesh for the density of states): 30 s on 16 vCPUs (AMD EPYC)."]}}